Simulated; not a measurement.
{"formula": "ScAm6O12", "space_group": "R-3", "property": "magnetic ground state among collinear orders", "method": {"name": "r²SCAN", "program": "dft", "known_error": "On compounds of Ce, Yb and the actinides in our tests, it told rightly whether a magnet has a net moment or is an antiferromagnet in 29 of 41, and gave moments to 30 of 43 that have no magnetic order."}, "notes": ["The moments are spins alone, and a site's is that within a sphere whose radius is about 0.4 of its atom's shortest bond.", "A label such as O1 counts that element's sites, in the structure's order.", "The values with spin–orbit coupling rest on a further run, with no atom moved and the spins started along c. All the others leave it out.", "The polarisation is averaged over about 0.1 eV.", "Nearly all the compounds of Am from which the hull is built are copies of like elements' compounds, so a missing competing phase is likelier than usual.", "A partly filled 5f shell has several states in r²SCAN, and a calculation can end in one that is up to 0.1 eV per atom above the lowest, with another gap and another ranking of the magnetic orders. In our tests against measurement, r²SCAN bound trivalent americium too weakly, by about 0.8 eV for each Am atom, and tetravalent by 0.4. So it can make americium divalent where it really isn't.", "The moments on americium are the spins alone, without the orbital moment, which opposes the spin and is usually as large or larger. The real moments on americium, and their order, may be quite different, or they may vanish.", "The fillings of the 5f orbitals in these states weren't compared, so some of the difference between them may not be a coupling of the spins.", "r²SCAN can give a metal moments that are too large, or that the real one lacks, and can choose the wrong order."], "caution": "Some of these results are doubtful; see the notes after them.", "structure": {"cell": {"a": 9.988, "c": 9.441}, "sites": [["Sc", "3a", 0, 0, 0], ["Am", "18f", 0.0508, 0.2582, 0.6591], ["O", "18f", 0.0348, 0.2247, 0.4015], ["O", "18f", 0.042, 0.2058, 0.8937]], "relaxed_in": "r²SCAN", "starting_structure": "a guess, made by putting other elements into another crystal's structure, with its cell estimated from like compounds, by learned potentials and a fit to DFT's volumes"}, "values": {"magnetic_order": "ferromagnetic", "kind_of_order_is_decided_in_this_method": true, "net_moment_μB_per_formula_unit": 33.0, "magnetisation_T": 1.41, "site_moments_μB": {"Am": 5.02, "O1": -0.13, "O2": -0.07}, "spin_polarisation_at_fermi_level_percent": 100, "whole_band_gap_of_the_insulating_spin_eV": 4.09, "with_spin_orbit": {"sizes_of_spin_moments_μB": {"Am": 4.82}, "net_spin_moment_μB_per_formula_unit": 32.02}, "without_it_on_the_same_k_points": {"sizes_of_spin_moments_μB": {"Am": 5.02}, "net_spin_moment_μB_per_formula_unit": 33.0}, "list_of_orders": [{"order": "parallel spins", "energy_meV_per_magnetic_atom": 0}, {"order": "spins opposed in none of the Am–Am pairs at 3.62 Å and half at 3.68 Å", "energy_meV_per_magnetic_atom": 22}, {"order": "spins opposed in none of the Am–Am pairs at 3.62 Å and 1/3 at 3.68 Å", "energy_meV_per_magnetic_atom": 37}, {"order": "spins opposed in none of the Am–Am pairs at 3.62 Å and all at 3.68 Å", "energy_meV_per_magnetic_atom": 44}, {"order": "spins opposed in all of the Am–Am pairs at 3.62 Å and all at 3.68 Å", "energy_meV_per_magnetic_atom": 76}]}, "ground_state": {"method": "r²SCAN", "program": "dft", "energy_above_hull_meV_per_atom": 15}, "notes_on_the_results": {"notes": ["By their coarse meshes of k-points, the list's energies can be several meV off.", "This is the lowest state found from ten collinear starts. The list's distances and energies, per Am, are from rougher runs with fewer k-points, on the structure relaxed from parallel spins. With the two compared states relaxed and with the full k-points, the best other state of short period (spins opposed in none of the pairs at 3.62 Å and 1/3 at 3.68 Å) lies 34 meV per Am higher. An order that turns over less often, as with two layers up and two down, or unevenly, as with one spin in four, lies closer to parallel spins, at +20 meV per Am with the full k-points, but isn't counted as the best other state. The list leaves out further states, from +51 up.", "It is a half-metal, with its gap in the minority spin. r²SCAN puts the filled 5f levels of americium too high and the empty ones too low, which can close a gap, and then makes its magnetic order and spin polarisation unreliable. Such salts are usually insulators, so the real crystal may well have a gap.", "Spin–orbit coupling takes the ground state's density of states at the Fermi level from 0.52 to 0.64 per eV per atom."]}}